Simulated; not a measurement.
{"material": "amorphous Ge₁₉Te₄₂S₃₉", "nominal_atomic_percent": {"Ge": 19.0, "S": 39.0, "Te": 42.0}, "how_its_cells_were_made": "A learned potential (a NEP) cooled 6 melts of about 100 atoms (starting temperature 1200 K) at 0.7 K/ps, under 0.3 GPa, and another, PET-MAD, annealed them. VASP, in r²SCAN+rVV10 without spin, then relaxed each glass's atoms and volume at 0 K. The melts were cooled under a load, which was chosen to bring six trial glasses near their measured densities. So fast a quench leaves more disorder than a real glass has, and the composition may really crystallise or unmix.", "caution": "Some of these results are doubtful; see the notes after them.", "cell": "Number 2 of 6. One cell's values scatter about the glass's.", "atoms_in_the_cell": {"Ge": 19, "S": 39, "Te": 42}, "structure": {"method": "A learned potential's quench, last relaxed in r²SCAN+rVV10 by our DFT code.", "cubic_cell_side_angstrom": 14.74, "positions_angstrom": {"Ge": [[8.17, 2.34, 12.39], [7.17, 7.38, 8.31], [13.48, 3.28, 0.2], [11.84, 13.76, 2.95], [4.5, 5.21, 8.29], [6.12, 14.25, 12.58], [12.27, 9.07, 6.11], [13.51, 0.32, 0.12], [12.24, 1.07, 5.6], [11.22, 10.1, 2.99], [10.28, 6.36, 7.26], [9.63, 9.7, 8.28], [12.91, 13.31, 11.87], [9.09, 0.52, 4.34], [6.53, 5.47, 11.04], [14.07, 8.63, 9.43], [7.94, 12.37, 10.09], [12.86, 3.88, 6.51], [10.43, 14.67, 10.89]], "S": [[4.82, 4.63, 6.14], [12.97, 13.15, 1.13], [10.94, 10.75, 6.82], [6.11, 4.08, 9.37], [8.5, 1.74, 14.52], [7.65, 9.34, 7.37], [12.15, 3.04, 4.53], [14.55, 14.25, 13.04], [10.82, 13.39, 12.69], [8.11, 5.84, 7.01], [13.1, 9.62, 4.11], [14.22, 8.86, 7.18], [8.9, 14.22, 9.34], [14.4, 5.36, 6.33], [10.33, 0.09, 6.19], [12.47, 14.39, 9.97], [4.94, 7.43, 8.25], [11.86, 1.74, 14.5], [6.16, 12.14, 8.85], [9.41, 10.68, 10.27], [7.74, 7.27, 10.47], [10.5, 12.12, 3.57], [4.63, 6.28, 11.91], [6.38, 1.41, 11.46], [7.9, 4.56, 12.54], [12.72, 10.32, 10.19], [13.28, 6.69, 10.08], [7.58, 12.6, 12.29], [13.44, 14.37, 4.4], [0.21, 1.74, 1.05], [13.38, 1.84, 7.35], [10.46, 0.74, 2.57], [11.71, 9.96, 0.79], [13.77, 11.22, 11.75], [11.21, 7.2, 5.42], [7.6, 13.69, 3.98], [10.09, 2.12, 11.25], [10.66, 7.83, 8.9], [11.13, 4.4, 7.85]], "Te": [[7.19, 13.03, 6.53], [5.59, 10.95, 5.37], [3.3, 3.12, 2.49], [3.59, 4.46, 13.08], [7.72, 5.14, 1.31], [9.03, 8.76, 3.54], [3.09, 6.14, 5.35], [6.11, 14.17, 0.45], [3.6, 13.82, 12.04], [3.91, 6.75, 1.02], [0.91, 14.53, 9.23], [4.13, 1.58, 7.56], [12.03, 7.58, 12.18], [4.68, 9.94, 14.01], [14.2, 4.17, 12.62], [2.81, 2.9, 10.86], [4.27, 12.29, 3.3], [2.36, 11.05, 10.91], [4.94, 10.23, 11.29], [14.73, 12.27, 7.91], [2.47, 0.75, 3.56], [1.7, 8.41, 10.35], [6.46, 2.51, 0.94], [4.0, 9.48, 2.38], [1.34, 4.2, 4.51], [7.65, 10.27, 1.75], [0.98, 8.09, 14.53], [12.79, 5.28, 1.73], [4.72, 0.41, 5.16], [1.34, 10.08, 1.62], [1.5, 12.15, 5.63], [9.56, 4.32, 3.29], [3.78, 12.61, 0.02], [10.58, 7.91, 0.17], [0.68, 6.1, 1.77], [11.56, 4.91, 12.44], [8.12, 8.91, 14.07], [2.03, 4.77, 9.05], [5.75, 6.08, 3.01], [7.9, 2.8, 4.81], [3.26, 10.36, 6.78], [3.61, 13.96, 9.0]]}}, "density": {"method": "The volume that VASP's r²SCAN+rVV10 gave after the learned potential's quench.", "known_error": "It was about 4% under the measured density in 32 chalcogenide glasses and films.", "g_per_cm3": 4.14}, "thermal_conductivity": {"method": "Calculated by the harmonic theory of Allen and Feldman, in r²SCAN+rVV10 without spin, by our plane-wave PAW DFT code. That relaxed the cell's atoms again at its volume, to 0.003 eV/Å, and found its force constants by perturbation theory, at 300 eV and Γ. They were interpolated to 4×4×4 wavevectors, with the long-ranged forces of the Born charges. A mode's diffusivity sums its couplings to the others by the heat flux, and we gave that sum's delta function a Gaussian's standard deviation of 0.44 meV, which is four spacings of the lower half of the modes. The modes have Bose–Einstein statistics, and the structure is frozen at every temperature. Anharmonicity, the long free paths of sound waves, any electrons' heat and a film's interfaces are left out.", "known_error": "It usually reads low, and it failed its check on changes. For about 35 chalcogenide glasses and films at room temperature, it gave a median of about 0.75 of the measured value, and 0.6 to 1.15 for eight in ten. Most bulk selenides read about 0.7, as did Ge₂Sb₂Te₅, the best-measured film, while one laboratory's films and two Te-rich glasses mostly read high. It followed the changes among bulk Ge–Ga–Se glasses, but among like tellurides it did worse than assuming none. Other temperatures are unchecked, and many such glasses soften or crystallise below 600 K.", "at_300_k_w_per_m_k": 0.14, "along_x_y_and_z_at_300_k_w_per_m_k": [0.115, 0.16, 0.145], "by_temperature_w_per_m_k": {"100 K": 0.122, "150 K": 0.131, "200 K": 0.136, "250 K": 0.138, "300 K": 0.14, "400 K": 0.142, "500 K": 0.143, "600 K": 0.143}}, "dielectric_response": {"method": "Perturbation theory in r²SCAN+rVV10 by our DFT code, on one shifted k-point, with the ions' part from the harmonic modes at Γ. One soft mode can dominate that part in a cell.", "known_error": "These weren't checked against measurements, and defect levels in a quenched cell's gap can inflate them. In 99 chalcogenide cells the electronic constant was a median 6% above that of a method in VASP, and the static one 9%. In this cell, the program warned that the k-points may be too few for this response.", "electronic_dielectric_constant": 9.43, "static_dielectric_constant": 19.7, "mean_born_charges_e": {"Ge": 2.82, "S": -1.65, "Te": 0.26}}, "notes_on_the_results": {"caution": ["Some or all of this glass's cells have partly unmixed, into domains about as wide as a cell. So the values can depend on the cell's size, and needn't be a uniform glass's. "]}, "run_times": ["r²SCAN+rVV10 relaxation, perturbation theory with a field and Allen–Feldman sums in our DFT code (100 atoms): 893 s on 16 vCPUs (AMD EPYC)."]}